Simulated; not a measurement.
{"formula": "Cd3Sc2Ge3O12", "space_group": "Ia-3d", "property": "refractive index and optical absorption", "method": {"name": "r²SCAN by independent particles, moved to HSE06's gap, without excitons, local fields, phonons or spin–orbit coupling", "program": "dft", "known_error": "In our tests on 54 crystals with direct gaps over 1.2 eV, it missed the refractive index measured below the gap by 3% on average, while Abbe numbers were about a quarter too high, and absorption near the edge was often only half the measured."}, "notes": ["The remaining notes are on the crystal's structure and ground state.", "The gap in r²SCAN is typically 20 to 30% too narrow, by our tests."], "values": {"refractive_index_at_long_wavelengths": 1.92, "electronic_permittivity": 3.69, "refractive_index_at_589_nm": 1.96, "abbe_number": 37, "onset_of_direct_absorption_at_1_per_μm_eV": 4.74, "onset_above_band_gap_eV": 0.55, "onset_of_direct_absorption_at_10_per_μm_eV": 5.21, "direct_absorption_at_589_nm_per_μm": 0, "efficiency_of_an_ideal_solar_cell_0.5_μm_thick_by_direct_absorption_percent": 0.0}, "measured": ["Measured: refractive index 1.974 (at 589 nm)."], "structure": {"cell": {"a": 12.473}, "sites": [["Cd", "24c", 0.125, 0, 0.25], ["Sc", "16a", 0, 0, 0], ["Ge", "24d", 0.375, 0, 0.25], ["O", "96h", 0.034, 0.0526, 0.6557]], "relaxed_in": "r²SCAN", "starting_structure": "a measured one from the Crystallography Open Database"}, "ground_state": {"method": "r²SCAN", "program": "dft", "energy_above_hull_meV_per_atom": 0, "magnetic_order": "none"}, "notes_on_the_results": {"notes": ["Every transition is moved up by 1.06 eV, which makes the least direct gap 4.23 eV, as in HSE06. The band gap in HSE06 is 4.18 eV, and without phonons nothing is absorbed between the two.", "The transition across r²SCAN's least direct gap, at Γ, is weak: its Kane energy 2|p|²/m is 0.23 eV, as a mean over polarisations. That is summed over the 3 transitions within about 0.03 eV of the lowest. The first transition at that point whose mean Kane energy is 1 eV or more lies 0.53 eV higher.", "Direct absorption that is under 1 per μm, but can still matter in a thick piece, begins at the least direct gap of 4.23 eV.", "Up to 11 eV, the mean ε₂, smoothed by 0.1 eV, has peaks of 4.3 at 7.7 eV, 4.0 at 8.6 eV and 4.1 at 10.2 eV.", "The onsets share the error of HSE06's gap. In our tests on crystals other than halides to which it gave 4 to 6 eV, HSE06 missed 14 measured band gaps by 0.4 eV on average, nearly always too narrow, and 28 edges of absorption by as much, either way."]}, "run_times": {"this_property": ["HSE06 single point with band energies (80 atoms, 2×2×2 k-mesh, bands at 1 k-point): 49 s on 32 vCPUs (Intel Xeon).", "r²SCAN single point with independent-particle optics (80 atoms, 3×3×3 k-mesh, 649 bands, k·p interpolation between the k-points): 1.8 min on 16 vCPUs (Intel Xeon).", "r²SCAN single point with independent-particle optics (80 atoms, 3×3×3 k-mesh, 1 k-point for the optics, 158 empty bands): 54 s on 16 vCPUs (Intel Xeon).", "Together these used 69 vCPU-minutes."]}}